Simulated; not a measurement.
{"formula": "C13H19F2NO5", "space_group": "P-1", "property": "relaxed structure and formation energy", "method": {"name": "r²SCAN+rVV10", "program": "dft", "known_error": "On molecular and organic crystals with hydrogen in our tests, none with a Hubbard U, it put 14 formation energies 0.1 eV per atom below their measured enthalpies, and made volumes 5% too small, on average. Its competing phases and elements may have used any of our builds. Put on one zero, their energies agreed within 0.13 meV per atom in nine of ten, but about one magnetic run in fifty ended in another state."}, "notes": ["The hull is built from a list of measured and predicted phases of these elements, in the same method. Most of those were relaxed by a learned potential and then loosely by DFT, which in a few left the potential's cell as it was.", "The formation energy leaves out zero-point energy, which matters with so much hydrogen, and in our tests those of compounds rich in N–H bonds lay 0.06 to 0.19 eV per atom below their measured enthalpies.", "The cohesive energy is relative to free atoms, and not to free molecules.", "An organic compound can lie far above the hull and still keep, since its bonds change only over high barriers.", "The groups are judged by their atoms' distances, and leave out bonds to metals.", "A label such as C1 counts that element's sites, in the structure's order.", "The formation energy is relative to graphite, H₂ molecules, O₂ molecules, N₂ molecules and F₂ molecules.", "Our list of phases has no other structure of this formula, so none was compared.", "In a crystal of molecules, the gap in r²SCAN+rVV10 was typically 35 to 45% narrower than by G₀W₀ in our tests."], "structure": {"cell": {"a": 5.677, "b": 9.784, "c": 12.951, "alpha": 91.79, "beta": 94.58, "gamma": 94.93}, "sites": [["C", "2i", 0.0101, 0.2388, 0.263], ["C", "2i", 0.0681, 0.7599, 0.6266], ["C", "2i", 0.1463, 0.2375, 0.4523], ["C", "2i", 0.201, 0.207, 0.99], ["C", "2i", 0.2044, 0.6377, 0.6002], ["C", "2i", 0.2099, 0.0983, 0.9057], ["C", "2i", 0.2425, 0.8869, 0.6147], ["C", "2i", 0.2312, 0.6769, 0.2694], ["C", "2i", 0.3444, 0.823, 0.287], ["C", "2i", 0.4071, 0.5761, 0.2465], ["C", "2i", 0.4539, 0.8897, 0.1933], ["C", "2i", 0.4463, 0.5424, 0.1401], ["C", "2i", 0.4703, 0.4807, 0.6735], ["H", "2i", 0.0921, 0.2383, 0.5311], ["H", "2i", 0.0344, 0.0642, 0.8695], ["H", "2i", 0.1408, 0.7757, 0.7957], ["H", "2i", 0.0842, 0.1662, 0.0467], ["H", "2i", 0.1179, 0.3329, 0.2476], ["H", "2i", 0.1169, 0.1526, 0.2522], ["H", "2i", 0.1303, 0.2992, 0.9593], ["H", "2i", 0.0892, 0.6759, 0.2074], ["H", "2i", 0.1565, 0.9793, 0.632], ["H", "2i", 0.153, 0.6532, 0.3419], ["H", "2i", 0.2338, 0.1442, 0.4392], ["H", "2i", 0.2743, 0.3262, 0.4459], ["H", "2i", 0.2783, 0.6006, 0.7576], ["H", "2i", 0.2969, 0.8911, 0.5358], ["H", "2i", 0.2989, 0.0111, 0.9344], ["H", "2i", 0.3491, 0.5706, -0.0021], ["H", "2i", 0.3755, 0.2339, 0.0303], ["H", "2i", 0.4015, 0.8854, 0.6681], ["H", "2i", 0.5033, 0.4549, 0.5942], ["O", "2i", 0.2351, 0.6023, 0.5116], ["O", "2i", 0.3084, 0.5988, 0.0699], ["O", "2i", 0.3548, 0.9718, 0.1418], ["O", "2i", 0.3384, 0.1558, 0.8207], ["O", "2i", 0.4015, 0.5351, 0.8845], ["N", "2i", 0.3094, 0.574, 0.6839], ["F", "2i", 0.1761, 0.9048, 0.3164], ["F", "2i", 0.4857, 0.1728, 0.632]], "relaxed_in": "r²SCAN+rVV10", "before_relaxation": {"source": "a measured one from the Crystallography Open Database", "space_group": "P-1", "cell": {"a": 5.793, "b": 10.133, "c": 13.119, "alpha": 92.58, "beta": 94.13, "gamma": 93.29}, "sites": [["C", "2i", 0.022, 0.2447, 0.2642], ["C", "2i", 0.0701, 0.7566, 0.6297], ["C", "2i", 0.1325, 0.2395, 0.4513], ["C", "2i", 0.2, 0.2045, 0.9891], ["C", "2i", 0.2094, 0.6375, 0.6036], ["C", "2i", 0.2276, 0.1024, 0.9098], ["C", "2i", 0.2366, 0.8779, 0.623], ["C", "2i", 0.2492, 0.6804, 0.2731], ["C", "2i", 0.355, 0.8202, 0.286], ["C", "2i", 0.4187, 0.5783, 0.2478], ["C", "2i", 0.4492, 0.8804, 0.1906], ["C", "2i", 0.4529, 0.5434, 0.1417], ["C", "2i", 0.4643, 0.4794, 0.6752], ["H", "2i", 0.0742, 0.2377, 0.518], ["H", "2i", 0.0766, 0.0627, 0.8849], ["H", "2i", 0.1058, 0.763, 0.787], ["H", "2i", 0.1077, 0.1684, 0.0402], ["H", "2i", 0.1114, 0.3262, 0.2576], ["H", "2i", 0.1182, 0.1716, 0.2552], ["H", "2i", 0.1244, 0.2769, 0.9592], ["H", "2i", 0.1254, 0.6765, 0.219], ["H", "2i", 0.157, 0.9567, 0.6361], ["H", "2i", 0.1807, 0.6578, 0.3358], ["H", "2i", 0.2152, 0.1616, 0.439], ["H", "2i", 0.2352, 0.3167, 0.448], ["H", "2i", 0.2695, 0.5958, 0.7466], ["H", "2i", 0.292, 0.8789, 0.5558], ["H", "2i", 0.3181, 0.0335, 0.9386], ["H", "2i", 0.344, 0.5759, 0.0164], ["H", "2i", 0.3496, 0.2355, 0.02], ["H", "2i", 0.3654, 0.8743, 0.6729], ["H", "2i", 0.4923, 0.4522, 0.6088], ["O", "2i", 0.2446, 0.6029, 0.5169], ["O", "2i", 0.3137, 0.5989, 0.0744], ["O", "2i", 0.3413, 0.9522, 0.1393], ["O", "2i", 0.344, 0.1583, 0.8248], ["O", "2i", 0.4012, 0.534, 0.8853], ["N", "2i", 0.308, 0.5744, 0.6862], ["F", "2i", 0.1919, 0.9009, 0.318], ["F", "2i", 0.4718, 0.1724, 0.6378]]}}, "values": {"formation_energy_eV_per_atom": -0.479, "energy_above_hull_meV_per_atom": 190, "cohesive_energy_eV_per_atom": 4.61, "band_gap_eV": 3.37, "gap_is_direct": false, "least_direct_gap_eV": 3.4, "density_g_per_cm3": 1.43, "volume_Å3_per_atom": 8.92, "magnetic_order": "none", "covalent_groups_of_non_metals_per_formula_unit": {"C13H19F2NO5": 1}, "dimensions_of_bonding": 0, "is_polar": false, "nearest_neighbours_Å": {"H–N": 1.01, "H–O": 1.01, "C–H": 1.08, "C–O": 1.21, "C–C": 1.36, "C–F": 1.37}, "neighbours": {"C1, C3, C4 and C7": "3 H at 1.09 to 1.10 Å and 1 C at 1.51 to 1.54 Å", "C2": "4 C (1 at 1.52, 2 at 1.53 and 1 at 1.54 Å)", "C5": "1 O at 1.22 Å, 1 N at 1.39 Å and 1 C at 1.52 Å", "C6": "2 H at 1.09 Å (110° apart), 1 O at 1.47 Å and 1 C at 1.51 Å (O–C–C 110°)", "C8": "2 H at 1.09 Å (109° apart) and 2 C at 1.50 and 1.52 Å (C–C–C 113°)", "C9": "2 F at 1.37 Å (106° apart) and 2 C at 1.52 and 1.54 Å", "C10": "3 C (1 at 1.36, 1 at 1.45 and 1 at 1.50 Å)", "C11 and C12": "2 O at 1.21 to 1.32 Å and 1 C at 1.45 to 1.54 Å", "C13": "1 H at 1.08 Å, 1 N at 1.36 Å and 1 C at 1.36 Å (N–C–C 125°)", "H1, H2, H3, H4, H5, H6, H7, H8, H9, H10, H11, H12, H14, H15, H17, H18 and H19": "1 C at 1.08 to 1.10 Å", "H13": "1 N at 1.01 Å, facing 1 O at 1.89 Å (N–H···O 130°)", "H16": "1 O at 1.01 Å, facing 1 O at 1.56 Å (O–H···O 176°)", "O1, O3 and O5": "1 C at 1.21 to 1.25 Å", "O2": "1 H at 1.01 Å and 1 C at 1.32 Å", "O4": "2 C at 1.32 and 1.47 Å (117° apart)", "N": "1 H at 1.01 Å and 2 C at 1.36 and 1.39 Å (C–N–C 123°)", "F1 and F2": "1 C at 1.37 Å"}, "lowest_mixture_of_other_formulas": [{"formula": "H2O", "space_group": "R-3", "share_of_atoms": 0.375, "formation_energy_eV_per_atom": -1.067, "structure_is_from": "the Materials Project"}, {"formula": "C", "share_of_atoms": 0.3}, {"formula": "NH4HF2", "space_group": "Pmna", "share_of_atoms": 0.2, "formation_energy_eV_per_atom": -1.183, "structure_is_from": "the Materials Project"}, {"formula": "CH4", "space_group": "I-43m", "share_of_atoms": 0.125, "formation_energy_eV_per_atom": -0.258, "structure_is_from": "the Materials Project"}], "energy_above_that_mixture_meV_per_atom": 190}, "measured": ["Measured at 173 K: a = 5.793 Å, b = 10.133 Å, c = 13.119 Å, α = 92.58°, β = 94.13° and γ = 93.29° (Wang et al., The Journal of organic chemistry, 2018; COD 4035692). The relaxed volume is 6.8% smaller. In the measured cell, the relaxed fractional coordinates put every atom but H within 0.21 Å of its measured place, and every H within 0.31 Å. A measured place of H is often rough, above all where it was found with X-rays, which hardly see H and put it too near the atom that it is bonded to."], "notes_on_the_results": {"notes": ["DFT reaches this structure both by itself and after a learned potential has taken the relaxation's first steps. No distortion of lower symmetry was looked for, except any that an order of spins or orbitals brings, so the crystal may be unstable against one.", "Its volume ends 7% smaller than in the measured structure from which it began. The calculation leaves out thermal and zero-point expansion.", "The strongest bonds, judged by their lengths, form separate C₁₃H₁₉O₅NF₂ groups, and the shortest contact between those is H–O at 1.56 Å. Between atoms other than H it is O–O at 2.57 Å.", "No moments survive from a start with parallel spins.", "The band gap is indirect, from the zone-boundary point k = (0.5, 0, 0) to Γ. The least direct gap lies at Γ. Here k is in the reciprocal axes of the conventional cell."]}, "run_times": {"relaxation_and_ground_state": ["The learned potential PET-MAD, first guess at the structure, which DFT may not use (80 atoms): 47 s on 4 vCPUs (Intel Xeon).", "r²SCAN+rVV10 single point, 2 runs (80 atoms, 16 k-points, spin-polarised): 16 to 17 s each on 16 vCPUs (AMD EPYC).", "r²SCAN+rVV10 relaxation, 4 runs (80 atoms): from 11 s (16 k-points, 2 steps) to 71 s (16 k-points, 15 steps) on 16 vCPUs, summing to 2.4 min.", "r²SCAN+rVV10 single point with band energies, 2 runs (80 atoms, 16 k-points): 17 s (bands at 30 k-points) and 30 s (bands at 81 k-points) on 16 vCPUs (AMD EPYC).", "Together these used 63 vCPU-minutes."]}}